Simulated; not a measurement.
{"formula": "CaSn2F11", "space_group": "Ibam", "property": "electric field gradients and quadrupole couplings", "method": {"name": "r²SCAN", "program": "dft", "known_error": "In our tests on 74 crystals, none a known magnet or with a U, 83 quadrupole couplings lay typically 10% from the measured ones, but small ones can be far off, and in four salts with nearly degenerate d orbitals Fe's Mössbauer splittings were mostly 1.6 to 3 times too large."}, "notes": ["The gradients are for atoms at rest. Vzz is the tensor's principal value of largest size. A coupling is the size of eQVzz/h, for the isotope's tabulated quadrupole moment Q (Stone, IAEA, INDC(NDS)-0833, 2021). A site's number counts its element's sites in the structure's order.", "Spin–orbit coupling is left out, which can move the gradients at and beside Sn. In our tests it moved some heavy elements' by next to nothing, and Bi's in Bi₂Se₃ by over half.", "The gradients are those of the magnetic state, whose order, uneven filling of the orbitals or slight distortion can give a site a gradient or an asymmetry that the structure's symmetry forbids. Where it makes a site's atoms differ, the largest is given. An NQR line leaves out the hyperfine field of that order, which would split it.", "The remaining notes are on the crystal's structure and ground state.", "Where the moments lie on non-metals, the gap in r²SCAN can be far narrower than a hybrid functional's.", "r²SCAN can choose the wrong magnetic order, or give one to a crystal that really has none."], "caution": "The crystal's structure or ground state is in some doubt; see the notes after the results.", "values": {"sites": {"Ca": {"Vzz_1e21_V_per_m2": 0.43, "asymmetry": 0.47, "Vzz_axis": "along c", "isotope": "43Ca", "quadrupole_coupling_size_MHz": 0.427, "highest_NQR_line_MHz": 0.089}, "Sn": {"Vzz_1e21_V_per_m2": 18.8, "asymmetry": 0.16}, "F1": {"Vzz_1e21_V_per_m2": 46.1, "asymmetry": 0.03}, "F2": {"Vzz_1e21_V_per_m2": 13.1, "asymmetry": 0.48}, "F3": {"Vzz_1e21_V_per_m2": 14.0, "asymmetry": 0.1}, "F4": {"Vzz_1e21_V_per_m2": 14.2, "asymmetry": 0.11}}}, "structure": {"cell": {"a": 7.785, "b": 10.819, "c": 10.763}, "sites": [["Ca", "4a", 0, 0, 0.25], ["Sn", "8j", 0.2446, 0.2522, 0], ["F", "4d", 0.5, 0, 0], ["F", "8j", 0.0063, 0.6929, 0], ["F", "16k", 0.1773, 0.1326, 0.1257], ["F", "16k", 0.187, 0.1289, 0.3742]], "relaxed_in": "r²SCAN", "starting_structure": "a calculated one from the Alexandria database"}, "ground_state": {"method": "r²SCAN", "program": "dft", "energy_above_hull_meV_per_atom": 64, "magnetic_order": "ferromagnetic", "kind_of_order_is_decided_in_this_method": false}, "notes_on_the_results": {"notes": ["The remaining notes are on the crystal's structure and ground state.", "The crystal's relaxation moved far from the starting structure.", "The crystal's structure is within 0.1 Å of space group Cmmm.", "The magnetic order is undecided, since the lowest states are too close to rank with confidence."]}, "run_times": {"this_property": ["r²SCAN single point with electric field gradients (28 atoms, 96 k-points, spin-polarised): 37 s on 16 vCPUs (AMD EPYC)."]}}